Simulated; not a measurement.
{"formula": "Ti2VZnN", "space_group": "P4/mmm", "property": "optical response and colour of a metal", "method": {"name": "r²SCAN", "program": "dft", "known_error": "In our tests on 21 metals, its reflectance near 633 nm missed the measured one by 4 percentage points in the median, but by 19 to 28 in copper, TiN and AuAl₂, and in an earlier test by 38 in VN."}, "notes": ["The spectrum is that of independent particles, without local fields or spin–orbit coupling. The free electrons' damping isn't calculated, but taken as 0.1 eV. The transitions between bands are smeared by 0.1 eV, and their lifetimes, which would smooth peaks and dips, are left out.", "A reflectance is a flat surface's at normal incidence, and the colour is that of its mirror reflection in daylight. They and ε are means over polarisations. The film is free-standing and has that mean ε, and the sunlight is AM1.5G. The sphere is far smaller than the wavelength, and a value for a range is a mean over photon energy. The dip is the lowest clear local minimum from 390 to 750 nm, and its place is only rough.", "These are the figures of the magnetic order that is given, and can change much with that order. The plasma energy and colour can be far off if the moments are false."], "caution": "Some of these results are doubtful; see the notes after them.", "values": {"unscreened_plasma_energy_of_free_electrons_eV": null, "polarisation_of_plasmon_and_onset": "none, as they are those of the mean ε", "lowest_plasmon_eV": null, "interband_onset_eV": null, "reflectance_percent": {"450 nm": 53, "550 nm": 58, "633 nm": 54, "650 nm": 55}, "permittivity_at_633_nm": {"ε1": 4.8, "ε2": 23}, "dip_in_reflectance": {"wavelength_nm": 400, "reflectance_percent": 46}, "interband_ε2": {"0.5 eV": 44, "0.75 eV": 27, "1 eV": 26, "1.25 eV": 24, "1.5 eV": 30, "2 eV": 23, "3 eV": 13, "5 eV": 6.7}, "colour_CIELAB": {"L*": 80, "a*": -6, "b*": 3, "C*": 7}, "sunlight_absorbed_by_an_opaque_piece_percent": 45, "daylight_through_a_10_nm_film_percent": 17, "width_of_hyperbolic_range_eV": 0.0, "absorption_of_a_small_sphere_in_water_um2_per_um3": {"400 to 700 nm": 13, "700 to 1350 nm": 3.4}, "mean_interband_ε2_from_800_to_2500_nm": 28}, "structure": {"cell": {"a": 4.115, "c": 3.902}, "sites": [["Ti", "2e", 0, 0.5, 0.5], ["V", "1a", 0, 0, 0], ["Zn", "1c", 0.5, 0.5, 0], ["N", "1b", 0, 0, 0.5]], "relaxed_in": "r²SCAN", "starting_structure": "a calculated one from the Alexandria database"}, "ground_state": {"method": "r²SCAN", "program": "dft", "energy_above_hull_meV_per_atom": 40, "magnetic_order": "antiferromagnetic"}, "notes_on_the_results": {"notes": ["In this method it is a semimetal, whose few free carriers depend on how the Fermi level is smeared. Their plasma energy comes out about 1.1 eV (1.1 across c and 1.2 along c), which is too rough to count as a value, and the plasmon gets none either.", "Up to 8 eV, the mean ε₂ of the transitions between bands has local peaks of 32 at 1.6 eV and 13 at 6.0 eV. It is already over 1 at 0.3 eV, the lowest energy that is looked at, so no onset is given.", "Between 0.5 and 5 eV, a small sphere of it in water absorbs with its most prominent peak at 4.20 eV, where its cross-section for each volume is 57 μm² per μm³ and ε is −0.91 + 6.0i for the polarisation that absorbs most. The sphere's plasmon needs ε₁ near −3.5 and a small ε₂.", "From 3.04 eV to 3.39 eV, ε₁ is negative for one polarisation and positive for another, and that is the widest of several such stretches. But to count as hyperbolic it has to be larger in size than ε₂ in both, and no such range is 0.05 eV wide. Within that stretch it comes nearest at 3.20 eV, where ε is 2.5 + 13i across c and −2.9 + 14i along c.", "The remaining notes are on the crystal's structure and ground state.", "Only some starts reach its moments, and DFT often gives such a metal moments that the real one lacks, so this one's may not be real."]}, "run_times": {"this_property": ["r²SCAN single point with independent-particle optics (10 atoms, 648 k-points, 324-point k-mesh for the optics, 127 bands, k·p interpolation between the k-points, spin-polarised): 3.2 min on 4 vCPUs (Intel Xeon)."]}}